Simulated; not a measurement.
{"formula": "SrB2O4", "space_group": "Cccm", "property": "Bader charges", "method": {"name": "r²SCAN, with Bader's analysis of the density", "program": "our DFT code", "known_error": "In our tests on over 100 crystals, our DFT code's and VASP's mean charges of an element differed by 0.01 e in the median, and by about 0.3 e at most, in perchlorates, where our DFT code's match a calculation with all the electrons."}, "notes": ["A Bader charge is not an oxidation state: in a salt it's usually smaller, and in an alloy it also counts how the atoms share the space.", "Our own script averages the atoms' charges, and gives any maximum of the density on a bond between two like atoms of a non-metal or metalloid to those atoms.", "The remaining notes are on the crystal's structure and ground state.", "The gap in r²SCAN is typically 20 to 30% too narrow, by our tests."], "values": {"mean_charges_e": {"Sr": 1.69, "B": 2.41, "O": -1.63}, "mean_basin_volumes_Å3": {"Sr": 17.2, "B": 1.2, "O": 13.9}}, "structure": {"cell": {"a": 4.044, "b": 8.597, "c": 8.648}, "sites": [["Sr", "4a", 0, 0, 0.25], ["B", "8l", 0.0001, 0.2548, 0], ["O", "8k", 0.25, 0.25, 0.1256], ["O", "8l", 0.2453, 0.8763, 0]], "relaxed_in": "r²SCAN", "starting_structure": "a calculated one from the Alexandria database"}, "ground_state": {"method": "r²SCAN", "program": "our DFT code", "energy_above_hull_meV_per_atom": 97, "magnetic_order": "none"}, "notes_on_the_results": {"notes": ["The remaining notes are on the crystal's structure and ground state.", "The crystal lies 97 meV per atom above another structure of this formula, one built by analogy with a form of SrB₂S₄, in space group P2_1/c.", "Another structure of this formula, a measured one (COD 2004652) in space group Pbcn, lies 89 meV per atom below the crystal."]}, "run_times": {"this_property": ["Our DFT code, r²SCAN single point with Bader charges (14 atoms, 320 k-points): 27 s on 4 vCPUs (Intel Xeon)."]}}